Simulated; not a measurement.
{"formula": "SnS2", "space_group": "R-3m", "property": "relaxed structure and formation energy", "method": {"name": "r²SCAN+rVV10", "program": "dft", "known_error": "On layered crystals in our tests, it missed measured formation enthalpies by 0.08 eV per atom and volumes by 1.9% on average. Its competing phases and elements may have used any of our builds. Put on one zero, their energies agreed within 0.13 meV per atom in nine of ten, but about one magnetic run in fifty ended in another state."}, "notes": ["A learned potential took the relaxation's first steps, and DFT finished it. No distortion of lower symmetry was looked for, except any that an order of spins or orbitals brings, so the crystal may be unstable against one.", "The values with spin–orbit coupling rest on a further run, with no atom moved. All the others leave it out.", "The hull is built from a list of measured and predicted phases of these elements, in the same method. Most of those were relaxed by a learned potential and then loosely by DFT, which in a few left the potential's cell as it was.", "A label such as Sn1 counts that element's sites, in the structure's order.", "The formation energy is relative to grey Sn and orthorhombic S₈.", "The gap in r²SCAN+rVV10 is typically 20 to 30% too narrow, by our tests."], "structure": {"cell": {"a": 3.661, "c": 53.699}, "sites": [["Sn", "3a", 0, 0, 0], ["Sn", "6c", 0, 0, 0.4445], ["S", "6c", 0, 0, 0.1385], ["S", "6c", 0, 0, 0.2494], ["S", "6c", 0, 0, 0.3606]], "relaxed_in": "r²SCAN+rVV10", "before_relaxation": {"source": "a calculated one from the Materials Cloud three-dimensional crystals database, as copied in the data set Massive Atomic Diversity", "space_group": "R-3m", "cell": {"a": 3.651, "c": 54.093}, "sites": [["Sn", "3a", 0, 0, 0], ["Sn", "6c", 0, 0, 0.4445], ["S", "6c", 0, 0, 0.1384], ["S", "6c", 0, 0, 0.2494], ["S", "6c", 0, 0, 0.3606]]}}, "values": {"formation_energy_eV_per_atom": -0.522, "energy_above_hull_meV_per_atom": 0, "cohesive_energy_eV_per_atom": 3.73, "band_gap_eV": 1.68, "gap_is_direct": false, "least_direct_gap_eV": 1.97, "density_g_per_cm3": 4.38, "volume_Å3_per_atom": 23.09, "magnetic_order": "none", "formation_energy_with_spin_orbit_eV_per_atom": -0.516, "band_gap_with_spin_orbit_eV": 1.68, "least_direct_gap_with_spin_orbit_eV": 1.98, "dimensions_of_bonding": 2, "is_polar": false, "nearest_neighbours_Å": {"Sn–S": 2.57}, "neighbours": {"Sn1": "6 S at 2.57 Å [SnS₆ octahedron]", "Sn2": "6 S at 2.57 Å [SnS₆ octahedron]", "S1": "3 Sn at 2.57 Å", "S2": "3 Sn at 2.57 Å", "S3": "3 Sn at 2.57 Å"}, "shortest_distances_of_other_pairs_Å": {"Sn–Sn": 3.66}, "lowest_mixture_of_other_formulas": [{"formula": "Sn2S3", "space_group": "Pnma", "share_of_atoms": 0.833, "formation_energy_eV_per_atom": -0.523, "structure_is_from": "the Materials Project"}, {"formula": "S", "share_of_atoms": 0.167}], "energy_above_that_mixture_meV_per_atom": -86}, "measured": ["Measured on SnS2 (CdI2 type, berndtite, P-3m1): band gap 2.2 eV.", "Measured on SnS2 (berndtite, P-3m1): band gap 2.1 eV.", "Measured on SnS2 (P-3m1): cohesive energy 3.49 eV per atom (heats of formation).", "Measured on SnS2 (berndtite, P-3m1): density 4.5 g/cm³ (synthetic).", "Measured on SnS2 (hexagonal, P-3m1): density 4.5 g/cm³.", "Measured on SnS2 (α): density 4.5 g/cm³.", "Measured on SnS2 (P-3m1): formation enthalpy -153.6 kJ/mol (298 K).", "Measured on SnS2 (P-3m1): formation enthalpy -150 kJ/mol (298 K, thermochemical tables).", "Measured on SnS2 (P-3m1): formation enthalpy -167 kJ/mol (298 K).", "Measured on SnS2 (CdI2 type (C6), P-3m1): smallest direct gap 2.88 eV (direct transition, optical absorption)."], "notes_on_the_results": {"notes": ["Through its 6 S, each Sn shares edges with 6 Sn.", "The strongest bonds, judged by their lengths, form layers, and the shortest contact between those is S–S at 3.69 Å.", "Another structure of this formula, a measured one (COD 7038079) in space group P-3m1, is level with the crystal, and has nearly the same volume.", "No moments survive from a start with parallel spins.", "The band gap is indirect, from a point near k = (0.1, 0.1, 0) to the zone-boundary point k = (0, 0.5, 1). The least direct gap lies at the zone-boundary point k = (0, 0.5, 1). Here k is in the reciprocal axes of the conventional cell."]}, "run_times": {"relaxation_and_ground_state": ["r²SCAN+rVV10 single point, 2 runs (9 atoms, 49 k-points): 6 s and 8 s (spin-polarised) on 4 vCPUs (Intel Xeon).", "r²SCAN+rVV10 relaxation, 2 runs (9 atoms): 8 s (200 k-points, 2 steps) and 9 s (49 k-points, 7 steps) on 4 vCPUs (Intel Xeon 6975P-C).", "r²SCAN+rVV10 single point with band energies, 2 runs (9 atoms, 49 k-points): 19 s (bands at 39 k-points) and 19 s (bands at 28 k-points) on 4 vCPUs (Intel Xeon).", "r²SCAN+rVV10+SOC single point with band energies (9 atoms, 49 k-points, bands at 10 k-points): 4 s on 16 vCPUs (AMD EPYC).", "Together these used 5.7 vCPU-minutes."]}}